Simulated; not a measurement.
{"formula": "YPd2Al3", "space_group": "P6/mmm", "property": "relaxed structure and formation energy", "method": {"name": "r²SCAN", "program": "dft", "known_error": "On alloys and other crystals with few anions or none in our tests, it missed measured formation enthalpies by 0.05 eV per atom and volumes by 1.5% on average. Its competing phases and elements may have used any of our builds. Put on one zero, their energies agreed within 0.13 meV per atom in nine of ten, but about one magnetic run in fifty ended in another state."}, "notes": ["A learned potential took the relaxation's first steps, and DFT finished it. No distortion of lower symmetry was looked for, except any that an order of spins or orbitals brings, so the crystal may be unstable against one.", "The hull is built from a list of measured and predicted phases of these elements, in the same method. Most of those were relaxed by a learned potential and then loosely by DFT, which in a few left the potential's cell as it was.", "In our tests the cohesive energies of 22 transition metals missed by 0.4 eV per atom on average, and a compound carries its elements' errors in proportion.", "The states at the Fermi level are averaged over about 0.1 eV.", "The formation energy is relative to hcp Y (ferromagnetic in r²SCAN, unlike the real metal; the moments lower that metal by about 40 meV per Y atom), fcc Pd (ferromagnetic in r²SCAN, unlike the real metal; the moments lower that metal by about 10 meV per Pd atom) and fcc Al."], "caution": "Some of these results are doubtful; see the notes after them.", "values": {"formation_energy_eV_per_atom": -0.902, "energy_above_hull_meV_per_atom": 0, "cohesive_energy_eV_per_atom": 4.75, "band_gap_eV": 0.0, "states_at_fermi_level_per_eV_per_atom": 0.37, "unenhanced_sommerfeld_coefficient_mJ_per_K2_per_mol_of_atoms": 0.88, "density_g_per_cm3": 6.07, "volume_Å3_per_atom": 17.45, "magnetic_order": "none", "dimensions_of_bonding": 3, "is_polar": false, "nearest_neighbours_Å": {"Pd–Al": 2.61, "Y–Pd": 3.1}, "neighbours": {"Y": "6 Pd at 3.10 Å and 12 Al at 3.41 Å", "Pd": "6 Al at 2.61 Å, 3 Y at 3.10 Å and 3 Pd at 3.10 Å", "Al": "4 Pd at 2.61 Å, 4 Al at 2.68 Å and 4 Y at 3.41 Å [icosahedron]"}, "lowest_mixture_of_other_formulas": [{"formula": "YPdAl2", "space_group": "Cmcm", "share_of_atoms": 0.667, "formation_energy_eV_per_atom": -0.837, "structure_is_by_analogy": true}, {"formula": "PdAl", "space_group": "P2_13", "share_of_atoms": 0.333, "formation_energy_eV_per_atom": -0.926, "structure_is_from": "the Materials Project"}], "energy_above_that_mixture_meV_per_atom": -35}, "structure": {"cell": {"a": 5.365, "c": 4.2}, "sites": [["Y", "1a", 0, 0, 0], ["Pd", "2c", "1/3", "2/3", 0], ["Al", "3g", 0.5, 0, 0.5]], "relaxed_in": "r²SCAN", "before_relaxation": {"source": "a calculated one, made by putting other elements into a structure from the Materials Project or the Crystallography Open Database and relaxing it with the learned potential PET-OMat", "space_group": "P6/mmm", "cell": {"a": 5.399, "c": 4.215}, "sites": [["Y", "1a", 0, 0, 0], ["Pd", "2c", "1/3", "2/3", 0], ["Al", "3g", 0.5, 0, 0.5]]}}, "notes_on_the_results": {"notes": ["Learned potentials relaxed some other structures of this formula and put them higher, and DFT didn't calculate them, so one may still be lower.", "The relaxed crystal is itself among the listed phases, one built by analogy with a form of GdPd₂Al₃.", "No lower state came from starting with parallel spins."]}, "run_times": {"relaxation_and_ground_state": ["r²SCAN single point, 5 runs (6 atoms): from 5 s to 9 s (both of those: 441 k-points, spin-polarised, light settings) on 4 vCPUs, summing to 36 s.", "r²SCAN relaxation, 2 runs (6 atoms, 4 steps): 8 s (441 k-points) and 13 s (972 k-points) on 4 vCPUs (Intel Xeon 6975P-C).", "r²SCAN single point with band energies (6 atoms, 640 k-points, bands at 171 k-points): 13 s on 4 vCPUs (Intel Xeon Platinum 8488C).", "Together these used 4.7 vCPU-minutes."]}}